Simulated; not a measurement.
{"formula": "Si2ON2", "space_group": "Cmc2_1", "property": "relaxed structure and ground state", "method": {"name": "PBEsol", "program": "dft", "in_general": "The crystal is relaxed with density functional theory in a plane-wave PAW code, using PBEsol, a GGA functional, with spin. DFT starts from a learned potential's guess (PET-MAD or PET-OMat) where that lies near the starting structure, and from the starting structure too where the guess goes far. A few collinear magnetic orders are tried wherever a moment survives, and the relaxation keeps the starting symmetry unless such an order lowers it. All this is at 0 K, for perfectly ordered crystals, without zero-point energy, spin–orbit coupling, a Hubbard U or long-range dispersion forces."}, "structure": {"cell": {"a": 8.919, "b": 5.518, "c": 4.865}, "sites": [["Si", "8b", 0.1766, 0.1509, 0], ["O", "4a", 0, 0.2122, 0.0531], ["N", "8b", 0.2182, 0.124, 0.6549]], "relaxed_in": "PBEsol", "starting_structure": "a measured one from the Crystallography Open Database", "before_relaxation": {"space_group": "Cmc2_1", "cell": {"a": 8.872, "b": 5.492, "c": 4.849}, "sites": [["Si", "8b", 0.1768, 0.1511, 0], ["O", "4a", 0, 0.2127, 0.0515], ["N", "8b", 0.219, 0.1229, 0.6548]]}}, "values": {"volume_Å3_per_atom": 11.97, "density_g_per_cm3": 2.78, "formation_energy_eV_per_atom": -1.731, "band_gap_eV": 4.94, "least_direct_gap_eV": 4.94, "magnetic_order": "none"}, "measured": ["Measured at an unlisted temperature: a = 8.872 Å, b = 5.492 Å and c = 4.849 Å (Sjöberg et al., Acta Crystallographica C, 1991; COD 2000185). The relaxed volume is 1.3% larger. In the measured cell, the relaxed fractional coordinates put every atom within 0.01 Å of its measured place."], "notes_on_the_results": {"notes": ["Relaxed Si₂ON₂: space group Cmc2_1, 10 atoms in the primitive cell, 11.97 Å³ per atom, 2.78 g/cm³", "Neighbours: Si has 1 O at 1.63 Å and 3 N at 1.73 Å [SiON₃ tetrahedron]. O has 2 Si at 1.63 Å (150° apart). N has 3 Si at 1.73 Å. The shortest Si–Si distance is 2.95 Å.", "Formation energy: −1.731 eV per atom, from Si (space group Fd-3m), O₂ molecules and N₂ molecules.", "Magnetism: no moments survive from a start with parallel spins.", "Band gap (PBEsol): 4.94 eV, direct, at Γ."]}, "run_times": {"this_calculation": ["PBEsol single point, 2 runs (10 atoms): 6 s (72 k-points, spin-polarised) and 7 s (300 k-points) on 4 vCPUs (AMD EPYC).", "PBEsol relaxation (10 atoms, 72 k-points, 6 steps): 7 s on 4 vCPUs (AMD EPYC).", "PBEsol single point with band energies, 2 runs (10 atoms, 72 k-points): 4 s (bands at 4 k-points) and 7 s (bands at 100 k-points) on 4 vCPUs (AMD EPYC).", "Together these used 2.1 vCPU-minutes."]}}